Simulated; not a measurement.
{"formula": "Nb3FeB7", "space_group": "Cmcm", "property": "relaxed structure and formation energy", "method": {"name": "r²SCAN", "program": "dft", "known_error": "On alloys and other crystals with few anions or none in our tests, it missed measured formation enthalpies by 0.05 eV per atom and volumes by 1.5% on average. Its competing phases and elements may have used any of our builds. Put on one zero, their energies agreed within 0.13 meV per atom in nine of ten, but about one magnetic run in fifty ended in another state."}, "notes": ["A learned potential took the relaxation's first steps, and DFT finished it. No distortion of lower symmetry was looked for, except any that an order of spins or orbitals brings, so the crystal may be unstable against one.", "The hull is built from a list of measured and predicted phases of these elements, in the same method. Most of those were relaxed by a learned potential and then loosely by DFT, which in a few left the potential's cell as it was.", "In our tests the cohesive energies of 22 transition metals missed by 0.4 eV per atom on average, and a compound carries its elements' errors in proportion.", "The states at the Fermi level are averaged over about 0.1 eV.", "A label such as Nb1 counts that element's sites, in the structure's order.", "The formation energy is relative to bcc Nb, ferromagnetic bcc Fe and α-rhombohedral B.", "Our list of phases has no other structure of this formula, so none was compared.", "r²SCAN puts the magnetic metals Cr, Fe and Co too low in energy beside many of their compounds, so one that has been made can seem unstable, most of all where that element is among its competing phases. In our tests, the formation energies of CoSb, Co₂P, Zr₂Co, HfCo₂, FeGe, FeSi and Cr₃Si lay about 0.1 to 0.2 eV per atom above measured ones, but those of Pt's alloys with Cr or Fe (CrPt₃, FePt, FePt₃ and Fe₃Pt) lay about as far below."], "values": {"formation_energy_eV_per_atom": -0.649, "energy_above_hull_meV_per_atom": 22, "cohesive_energy_eV_per_atom": 6.77, "band_gap_eV": 0.0, "states_at_fermi_level_per_eV_per_atom": 0.24, "unenhanced_sommerfeld_coefficient_mJ_per_K2_per_mol_of_atoms": 0.58, "density_g_per_cm3": 6.85, "volume_Å3_per_atom": 9.04, "magnetic_order": "none", "dimensions_of_bonding": 3, "is_polar": false, "nearest_neighbours_Å": {"B–B": 1.71, "Fe–B": 2.15, "Nb–B": 2.38}, "neighbours": {"Nb1": "11 B at 2.45 to 2.67 Å, 1 Fe at 2.85 Å and 8 Nb (4 at 3.13, 2 at 3.17 and 2 at 3.35 Å)", "Nb2": "11 B at 2.38 to 2.46 Å, 2 Fe at 2.79 and 2.82 Å and 7 Nb at 3.13 to 3.44 Å", "Fe": "10 B (4 at 2.15, 4 at 2.16 and 2 at 2.28 Å) and 5 Nb (2 at 2.79, 2 at 2.82 and 1 at 2.85 Å)", "B1": "2 B at 1.79 Å (99° apart), 2 Fe at 2.28 Å and 5 Nb (4 at 2.41 and 1 at 2.67 Å)", "B2": "3 B (1 at 1.71 and 2 at 1.81 Å) and 6 Nb at 2.39 to 2.51 Å", "B3 and B4": "3 B at 1.71 to 1.79 Å, 2 Fe at 2.15 to 2.16 Å and 4 Nb at 2.38 to 2.45 Å"}, "shortest_distances_of_other_pairs_Å": {"Fe–Fe": 3.17}, "lowest_mixture_of_other_formulas": [{"formula": "Nb5B12", "space_group": "R-3m", "share_of_atoms": 0.687, "formation_energy_eV_per_atom": -0.719, "structure_is_from": "our own calculations"}, {"formula": "Nb2B3", "space_group": "Cmcm", "share_of_atoms": 0.177, "formation_energy_eV_per_atom": -0.819, "structure_is_from": "the Materials Project"}, {"formula": "Fe2B", "space_group": "I4/mcm", "share_of_atoms": 0.136, "formation_energy_eV_per_atom": -0.243, "structure_is_from": "the Materials Project"}], "energy_above_that_mixture_meV_per_atom": 22}, "structure": {"cell": {"a": 3.166, "b": 14.317, "c": 8.772}, "sites": [["Nb", "4c", 0, 0.2479, 0.25], ["Nb", "8f", 0, 0.1067, 0.5542], ["Fe", "4c", 0, 0.0491, 0.25], ["B", "4c", 0, 0.4342, 0.25], ["B", "8f", 0, 0.2728, 0.533], ["B", "8f", 0, 0.3681, 0.6513], ["B", "8f", 0, 0.485, 0.5945]], "relaxed_in": "r²SCAN", "before_relaxation": {"source": "a calculated one from the Alexandria database", "space_group": "Cmcm", "cell": {"a": 3.184, "b": 14.421, "c": 8.806}, "sites": [["Nb", "4c", 0, 0.2471, 0.25], ["Nb", "8f", 0, 0.1067, 0.5544], ["Fe", "4c", 0, 0.0489, 0.25], ["B", "4c", 0, 0.4341, 0.25], ["B", "8f", 0, 0.2729, 0.5328], ["B", "8f", 0, 0.3684, 0.6512], ["B", "8f", 0, 0.4852, 0.5946]]}}, "notes_on_the_results": {"notes": ["The relaxed crystal is itself among the listed phases, one from Alexandria.", "No state is clearly lower than this one, of those found from 15 collinear starts."]}, "run_times": {"relaxation_and_ground_state": ["The learned potential PET-OMat, first guess at the structure, which DFT may not use (22 atoms): 7 s on 4 vCPUs (Intel Xeon).", "r²SCAN single point (22 atoms, 81 k-points, spin-polarised): 17 s on 4 vCPUs (AMD EPYC).", "r²SCAN single point, 25 runs: from 7 s (22 atoms, 240 k-points, light settings) to 2.1 min (44 atoms, 224 k-points, spin-polarised) on 16 vCPUs (AMD EPYC), summing to 14 min.", "r²SCAN relaxation, 5 runs: from 13 s (22 atoms, 240 k-points, 6 steps) to 66 s (44 atoms, 90 k-points, spin-polarised, 7 steps) on 16 vCPUs (AMD EPYC), summing to 2.8 min.", "r²SCAN single point with band energies (22 atoms, 240 k-points, bands at 209 k-points): 12 s on 16 vCPUs (AMD EPYC).", "Together these used 4.5 vCPU-hours."]}}